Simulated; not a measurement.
{"formula": "Ho3Ag4Sn4", "space_group": "Immm", "property": "surface energy and work function", "of": {"face": "(0 0 1)", "terminations": ["HoSn2, with Ho at 1.95 Å beneath it as cut", "Ho, with 2 Ag at 0.66 Å beneath it as cut"]}, "method": {"name": "r²SCAN on a slab", "program": "our DFT code", "known_error": "In our r²SCAN tests, work functions were 0.2 eV too low on average and up to 0.7 (37 faces of 16 crystals), and five elements' mean surface energies within 21% of measurement; compounds' are untested."}, "notes": ["The surface stress is rough: in our test on one face of a metal, it went from 0.8 to 1.9 N/m with the mesh and the thickness.", "The cut breaks 15.1 Ho–Sn (3.25 to 3.32 Å), 6.0 Ag–Sn (2.72 Å) and 3.0 Ho–Ho (3.90 Å) bonds per nm², for the two new faces together.", "The slab's two sides differ, so its energy and stress are their means, and any pair of numbers is in the order of the terminations.", "The slab is bare and stoichiometric. A learned potential (PET-OMat) chose its cut and starting positions, from which r²SCAN relaxed it, with its middle held. A reconstruction may have been missed, and no other thickness was tried.", "The values leave out spin–orbit coupling.", "The remaining notes are on the crystal's structure and ground state.", "Ho is calculated as trivalent, with its 4f electrons held in the core, so their moment and levels are left out. Its PAW file is pslibrary's, regenerated with an added f projector that was set by agreement with VASP.", "r²SCAN puts grey tin, the reference for Sn, about 0.1 eV per atom too far below white tin, the metal (against the real difference in Mehl et al., arXiv:2010.07168). So a metal's formation energy can be about 0.1 eV too high for each Sn atom, as our fit to measured intermetallics also finds, with a wide scatter. That changes its energy above the hull only where elemental Sn is a competing phase.", "The ground state's values with spin–orbit coupling are our DFT code's without it, plus the changes that VASP finds in r²SCAN, since our DFT code can't add it with our PAW files that hold 4f electrons in the core."], "structure": {"cell": {"a": 4.536, "b": 7.322, "c": 15.165}, "sites": [["Ho", "2a", 0, 0, 0], ["Ho", "4j", 0.5, 0, 0.3715], ["Ag", "8l", 0, 0.3013, 0.3281], ["Sn", "4h", 0, 0.1958, 0.5], ["Sn", "4i", 0, 0, 0.2142]], "relaxed_in": "r²SCAN", "starting_structure": "a calculated one from the Materials Project", "slab": {"atoms": 22, "thickness_A": 15.2, "surface_cell": {"a": 4.54, "b": 7.32, "gamma": 90.0}}}, "values": {"mean_surface_energy_J_per_m2": 1.17, "work_function_eV": [4.6, 3.39], "mean_tensile_surface_stress_averaged_over_directions_N_per_m": 1.6, "outer_atoms_move_out_from_slab_middle_A": [{"Sn": 0.16, "Ho": -0.19}, {"Ho": -0.31}]}, "ground_state": {"method": "r²SCAN", "program": "our DFT code", "energy_above_hull_meV_per_atom": 17, "magnetic_order_without_4f_moments": "none"}, "notes_on_the_results": {"notes": ["Another cut of this face gives 1.13 J/m², as the mean of its two sides."]}, "run_times": {"this_property": ["The learned potential PET-OMat, first guess at the structure, which DFT may not use (11 atoms): 14 s on 4 vCPUs (AMD EPYC).", "The learned potential PET-OMat, screening and relaxations of candidate slabs, 3 runs (at most 112 atoms): from 56 s (1 face) to 6.6 min (13 faces) on 16 vCPUs (AMD EPYC), summing to 9.3 min.", "Our DFT code, r²SCAN relaxation in a fixed cell, 4 runs (cell with vacuum): from 46 s (22 atoms, 40 k-points, 7 steps) to 2.2 min (44 atoms, 20 k-points, 8 steps) on 16 vCPUs (AMD EPYC), summing to 6.1 min.", "Our DFT code, r²SCAN single point, 8 runs: from 48 s (11 atoms, 864 k-points) to 95 s (44 atoms, 35 k-points, cell with vacuum) on 16 vCPUs (AMD EPYC), summing to 9.1 min.", "Together these used 6.5 vCPU-hours.", "These runs were for 4 cuts of its faces together."]}}